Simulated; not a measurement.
{"formula": "Ca4AsS2Br", "space_group": "I4/mmm", "property": "orbital make-up of the electronic states", "method": {"name": "r²SCAN+rVV10, with Löwdin's projections of the states", "program": "our DFT code", "known_error": "In our tests on 61 crystals, our DFT code and VASP agreed within 0.05 eV on a centre and 1 point on a share nine times in ten, but another choice of orbitals often changes a share by 10 to 60% of itself, and typically moves a centre by 0.1 eV, or by 0.3 for an early metal's d and 0.7 for a metal's p."}, "notes": ["Our DFT code projects the states on free atoms' orbitals, made orthogonal by Löwdin's method, and our own script averages over energy, so counts and shares are approximate.", "A shell's centre is the mean energy of the middle 80% of its filled states, over all its element's atoms, and its marks are the means around their 10% and 90% points. Its count includes its share of the bonds, so a formally empty shell has one too.", "Energies are from the valence-band top, and states are counted down to −17 eV. A shell may have gaps between its marks, so its centre is a mean and needn't be a level. Weight in a distant band can pull a mark far out, and the centre too.", "The shares of the highest filled and the lowest empty state are means over any states that are degenerate with them. Those within 0.3 eV can differ, since a flatter band nearby can outweigh that state.", "The rest of the states lies in shells that aren't named, such as most elements' outer s, or in no orbital, as between the atoms. Most metals' empty p shells aren't projected on, so their neighbours' counts and shares take in part of that weight.", "The empty d shell of Ca is projected on for the shares, and not for the counts.", "The d shell of Ca is wide enough to take in part of the neighbours' states, so its weight in the filled states can be too high.", "These states are calculated without spin–orbit coupling, which would split Br 4p.", "The remaining notes are on the crystal's structure and ground state.", "The gap in r²SCAN+rVV10 is typically 20 to 30% too narrow, by our tests."], "structure": {"cell": {"a": 5.808, "c": 11.759}, "sites": [["Ca", "4c", 0, 0.5, 0], ["Ca", "4e", 0, 0, 0.2375], ["As", "2a", 0, 0, 0], ["S", "4d", 0, 0.5, 0.25], ["Br", "2b", 0, 0, 0.5]], "relaxed_in": "r²SCAN+rVV10", "starting_structure": "a calculated one from the Alexandria database"}, "values": {"filled_shells": {"As 4s": {"electrons_per_atom": 1.7, "centre_eV": -8.97, "lower_mark_eV": -9.1, "upper_mark_eV": -8.6}, "As 4p": {"electrons_per_atom": 5.1, "centre_eV": -0.66, "lower_mark_eV": -1.7, "upper_mark_eV": -0.3}, "S 3p": {"electrons_per_atom": 5.4, "centre_eV": -2.37, "lower_mark_eV": -3.0, "upper_mark_eV": -1.5}, "Br 4p": {"electrons_per_atom": 5.7, "centre_eV": -5.14, "lower_mark_eV": -5.4, "upper_mark_eV": -4.5}}, "shares_within_0.3_eV_of_the_valence_band_top_percent": {"As 4p": 71, "Ca 3d": 15, "S 3p": 9, "Br 4p": 2, "the rest": 4}, "shares_within_0.3_eV_of_the_conduction_band_bottom_percent": {"Ca 3d": 91, "S 3p": 1, "As 4p": 1, "the rest": 7}, "shares_of_the_highest_filled_state_percent": {"As 4p": 84, "Ca 3d": 8, "S 3p": 5, "Br 4p": 1, "the rest": 3}, "shares_of_the_lowest_empty_state_percent": {"Ca 3d": 94, "the rest": 6}}, "ground_state": {"method": "r²SCAN+rVV10", "program": "our DFT code", "energy_above_hull_meV_per_atom": 42, "magnetic_order": "none"}, "run_times": {"this_property": ["Our DFT code, r²SCAN+rVV10 single point with density of states, 2 runs (8 atoms, 5×5×5 k-mesh, 11×11×11 k-mesh for the density of states): 13 to 18 s each on 16 vCPUs (Intel Xeon).", "Of these, the runs added for the analysis of the shells (methods run: r²SCAN+rVV10) used 3.5 vCPU-minutes.", "Of these, the runs added for the analysis of the band edges (methods run: r²SCAN+rVV10) used 4.8 vCPU-minutes.", "A calculation may also rest on runs that weren't added for it."]}}